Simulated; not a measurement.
{"step": "Cu(P(CH3)3)(Cp)* → Cu(Cp)* + P(CH3)3*", "covered_by": "H*, 30 in the cell, or 16.4 a nm²", "abbreviations": {"Cp": "cyclopentadienyl, C5H5"}, "face": "θ-CuAl₂(001)", "about": "Part of a network of reactions for the thermal atomic layer deposition of CuAl2 on itself. The slab was cut from the crystal at rev-vdW-DF2's lattice (a = 6.044, c = 4.870 Å), and is 7.1 Å thick, with its lowest 55% of atoms held and Al outermost. In rev-vdW-DF2 it had the lowest surface energy of 29 endings of 9 low-index faces that aren't polar, each in its smallest cell, at chemical potentials midway between those of the film's equilibria with its two neighbouring solids. In rev-vdW-DF2's tests of this slab with Cl, CO and an adatom, a finer k-mesh than the energies' moved an energy of adsorption by up to 0.07 eV (5.8%), a wider cell (where the site was the same) by 0.02 eV (1.8%), and more held layers by 0.10 eV (8.0%), where the percentages are of those energies' mean size. The film is taken to be this form of the crystal, though it may grow in another, or be amorphous.", "method": "Plane-wave PAW DFT in our DFT code. rev-vdW-DF2 made the structures and vibrations, from starts that learned potentials proposed, and r²SCAN+rVV10, optB88-vdW and RPBE are single points on those structures. optB88-vdW is close kin to rev-vdW-DF2, so their agreement shows little. RPBE has no dispersion, so it binds large fragments too weakly, to the slab and to each other. A star marks what is adsorbed. Energies are electronic, with no zero-point energy unless they say so. PET-MAD ran with D3 dispersion. The slab is Al80Cu30, with its lowest 60 atoms held, in a cell of 1.83 nm² by 27.5 Å, with a dipole correction. Its k-mesh is 2×2 shifted for structures and 3×3 for energies, which are extrapolated from a Gaussian smearing of 0.2 eV. Each energy had a search for lower electronic states. rev-vdW-DF2's also tested for a magnet, and the other methods have spin only where it found one. In a bond or a structure the slab's atoms are marked (s) and the layer's (l), and z is from the slab's highest atom under the layer alone. Atoms count as bonded within 1.22 times the sum of their covalent radii plus 0.1 Å, and hollows of different stacking aren't told apart. Wavenumbers are with the slab held still, so by the reduced mass the stretch of a bond to one of its atoms is too low, by up to about half where that atom is much the lighter. The layer is held still too, so the stretch of a heavy atom's bond to one of its light atoms can be several times too low. The layer's copies are spectators, and whatever the equation names is added to them. Every structure has that same count, which stay whole on the slab but are arranged anew, and its energy is taken against the layer alone, as its own search arranged it, which needn't be the lowest way. What is added can squeeze the spectators into the rest of a small cell, which can cost more than on a wide face at this coverage. Only a metal atom that is added, bare or in a complex, may bond to spectators, and not if one of its ligands is their like. Any other bond to one counts as another species, and so as another step. Whether such a layer would form, or last at a process's temperature, isn't tested here. Each reactant and product is at its lowest found, in a cell of its own with the whole layer. But Cu(P(CH3)3)(Cp)* was sought by landing the free molecule, so a lower form may lie behind a barrier. A path may pass through such a form, and the values still count from the given one.", "the_layer_alone_in_rev-vdW-DF2": {"copies_by_their_bonds": {"H to 1 Al": 14, "H to 2 Al": 14, "H to 1 Al and 1 Cu": 2}, "copies_under_a_slab_atom": 4, "it_rebuilds_the_face": "It moves atoms of the slab by up to about 1.4 Å."}, "search": "The learned potential PET-MAD began 18 scans and 40 guesses with the bonds half made, tried tops in 64 further arrangements of the spectators, and refined the lowest. DFT tried 3 of its lowest paths, and a lower one may exist. Moves between sites, of the spectators too, are taken to be faster than the step.", "known_errors": ["Against 15 barriers of small molecules on Ru, Rh, Ir and NiAl, derived from measurements (three are those of functionals that match molecular beams, one of them RPBE), the mean absolute error was 0.41 eV (46% of the mean size) in rev-vdW-DF2, 0.50 (55%) in r²SCAN+rVV10, 0.35 (39%) in optB88-vdW and 0.16 (18%) in RPBE. On average rev-vdW-DF2 put the 7 from the gas 0.56 eV (77%) too low, the 5 splittings on the surface 0.29 eV (31%) too low and the 3 recombinations 0.28 eV (22%) too high. In rev-vdW-DF2, 29 differences between them of over 0.2 eV (0.87 on average) were 58% off, and 86% had the right sign. So rev-vdW-DF2 missed our pass mark (0.2 eV and 25%, with differences under 50% off and 85% right in sign). RPBE met it. Trends between faces are barely tested. No measured case had a halogen, a precursor or a large ligand, or was on Mo or a silicide.", "In all 26 whole reactions that were checked against tabulated enthalpies (of metal halides, carbonyls and RuO₄), all four methods put the way from the gaseous precursor to the film too far uphill, by a mean 1.6 to 1.9 eV a molecule (47% to 57% of the mean size). Their spread doesn't show this error, and how it's shared among the steps is unknown.", "That check is of clean faces. Among spectators only two values were checked, water's binding among O on Ru and CO's barrier to burning among O on Rh (with 0.44 of a layer, against the measured 0.5), and the mean absolute error was 0.18 eV (20% of the mean size) in rev-vdW-DF2, 0.33 (37%) in r²SCAN+rVV10, 0.18 (21%) in optB88-vdW and 0.27 (30%) in RPBE. These are too few for a pass.", "A lower arrangement may exist. A fragment that is no step's reactant has seldom had such a start.", "Of 161 random states and tops on covered faces, a search twice as long from another seed found one lower by over 0.1 eV for 29 (18%), by 1.12 eV at most, and only a higher one for 25. It found one for 1 of the 2 that had none.", "In 14 random cases with no spin in the narrower cells, VASP's r²SCAN+rVV10 gave the saddles' heights over their two ends within 0.008 eV of this program's on average (1.0% of their mean size), and 0.04 eV at worst."], "outcome": "The top is a saddle that was converged on DFT's forces, with a negative curvature along its mode. DFT relaxations from its two sides gave the structures before and after it. Those could stop at 0.05 eV/Å, so either may be a shelf and no true minimum.", "top_above_the_reactants_eV": {"covered": {"rev-vdW-DF2": 0.43, "optB88-vdW": 0.39}, "clean": {"rev-vdW-DF2": 0.35, "r²SCAN+rVV10": 0.39, "optB88-vdW": 0.36, "RPBE": 0.41}}, "top_above_the_free_molecule_eV": {"covered": {"rev-vdW-DF2": -0.48, "r²SCAN+rVV10": -0.61, "optB88-vdW": -0.57, "RPBE": 1.35, "range": "1.96 eV, 260% of their mean size (0.13 eV without RPBE)", "signs": "differ, but only by RPBE's"}, "clean": {"rev-vdW-DF2": -1.41, "r²SCAN+rVV10": -1.39, "optB88-vdW": -1.58, "RPBE": -0.05}}, "rise_of_the_top_from_the_clean_face_eV": {"rev-vdW-DF2": 0.93, "r²SCAN+rVV10": 0.78, "optB88-vdW": 1.01, "RPBE": 1.4, "range": "0.62 eV, 60% of their mean size (0.23 eV without RPBE)", "signs": "agree"}, "entrance": "PET-MAD pressed the molecule through the layer onto the slab and lifted it off in several ways, and DFT relaxed only the highest point of the lowest one or two, with the height of its centre held and springs that keep its bonds from stretching far, which can raise it. A point whose layer then moved by over 0.8 Å is passed over, so the easiest way in may be lower. It lay 3.5 Å from the slab, and at -0.51 eV against the free molecule in rev-vdW-DF2. So no clear barrier over the gas was seen, but the potential may hide one further in.", "rates": {"about": "By transition-state theory, at kT/h over the highest in free energy of the top and the two sides, with no tunnelling, diffusion or count of equivalent paths. Where two fragments meet, a constant is per site, and is to be multiplied by both coverages. The adsorbate's atoms vibrate harmonically on a rigid slab, with imaginary modes and those under 50 cm⁻¹ raised to that, which understates the entropy of what is loosely bound. They leave out the layer's own vibrations and the entropy of its arrangements. The products apart have no energy here, so no rise to them is counted.", "°C": [200, 300, 400], "forward": {"rev-vdW-DF2_zero_point_change_to_the_top_eV": -0.02, "rev-vdW-DF2_prefactor_over_the_top_at_300_°C_per_s": "4.9e+12", "log10_rate_constant_per_s": {"rev-vdW-DF2": [8.3, 9.1, 9.6], "r²SCAN+rVV10": [7.4, 8.3, 9.0], "optB88-vdW": [8.6, 9.4, 9.9], "RPBE": [8.4, 9.2, 9.7], "range": [1.2, 1.1, 0.9], "range_without_RPBE": [1.2, 1.1, 0.9]}}, "from_the_gas": {"about": "Of an ideal gas that is trapped at every collision, and then either leaves or takes this step, on 15 sites a nm². It assumes a free way to where the path begins, which may be a ready hole in the layer, so the real chance may be orders of magnitude lower.", "collisions_per_site_and_s_at_10_Pa": [5600.0, 5100.0, 4700.0], "log10_chance_per_collision_if_the_way_in_is_free": {"rev-vdW-DF2": [-2.0, -2.8, -3.2], "r²SCAN+rVV10": [-0.8, -1.7, -2.3], "optB88-vdW": [-1.2, -2.0, -2.6], "RPBE": [-21.5, -18.8, -16.9], "range": [20.7, 17.1, 14.6], "range_without_RPBE": [1.2, 1.1, 0.9]}}}, "in_rev-vdW-DF2": {"apart": {"Cu(P(CH3)3)(Cp)*": "Cu to 3 Al; C to 1 Al; Cu to a spectator's H"}, "along_the_path": {"before": {"eV_against_the_top_on_the_structures_mesh": -0.43, "parting_Cu1–P6_Å": 2.3, "bonded": "Cu to 3 Al; C to 1 Al; Cu to a spectator's H"}, "top": {"eV_against_the_top_on_the_structures_mesh": 0.0, "parting_Cu1–P6_Å": 3.09, "bonded": "Cu to 3 Al; P to 1 Al; C to 1 Al; Cu to a spectator's H"}, "after": {"eV_against_the_top_on_the_structures_mesh": -0.2, "parting_Cu1–P6_Å": 4.07, "bonded": "Cu to 3 Al; P to 1 Al; C to 1 Al; Cu to a spectator's H"}}, "at_the_top": {"bonds_to_the_slab_Å": {"Cu1–Al(s)": [2.44, 2.44, 2.47], "P6–Al(s)": [2.85], "C15–Al(s)": [2.09]}, "own_bonds_Å": {"C2–P6": 1.83, "P6–C7": 1.84, "P6–C11": 1.83, "Cu1–C17": 2.27, "C15–C17": 1.47, "Cu1–C19": 2.18, "C17–C19": 1.4, "C19–C21": 1.45, "C15–C23": 1.47, "C21–C23": 1.37}, "bader_charge_e": -0.97, "bader_charges_e": {"C2": -0.54, "P6": 1.39, "C7": -0.5, "C11": -0.53, "C15": -0.54, "C17": -0.12, "C19": -0.13, "C21": -0.04, "C23": -0.04}, "work_function_eV": {"the_layer_alone": 5.38, "with_it": 4.16}, "wavenumbers_cm-1": "29i 50 66 78 81 94 104 121 134 140 153 172 182 191 206 242 246 251 269 280 312 568 610 639 701 717 724 758 775 808 811 815 821 826 878 892 925 935 939 962 980 1024 1056 1101 1195 1260 1265 1270 1286 1361 1391 1392 1399 1403 1407 1418 1425 1491 2925 2934 2938 2947 3013 3020 3028 3029 3037 3057 3099 3112 3126 3142", "to_the_nearest_spectators_Å": ["Cu1–H(l) 1.70", "H16–H(l) 2.02", "H24–H(l) 2.10"], "structure_Å": "Cu1 0.00 0.00 1.07; C2 -3.95 -0.86 2.22; H3 -3.47 -1.80 1.92; H4 -4.56 -1.03 3.12; H5 -4.61 -0.51 1.42; P6 -2.68 0.41 2.56; C7 -1.97 -0.23 4.13; H8 -1.41 -1.16 3.95; H9 -1.30 0.51 4.59; H10 -2.80 -0.44 4.83; C11 -3.63 1.86 3.17; H12 -4.22 1.58 4.05; H13 -4.30 2.21 2.38; H14 -2.94 2.67 3.43; C15 2.87 -0.85 1.51; H16 3.96 -0.65 1.58; C17 2.06 0.29 1.97; H18 2.32 1.34 1.79; C19 1.14 -0.17 2.92; H20 0.54 0.48 3.56; C21 1.36 -1.59 3.12; H22 0.79 -2.23 3.79; C23 2.39 -1.99 2.31; H24 2.78 -3.00 2.22; Al(s) -0.17 -1.54 -0.85; Al(s) -1.75 1.36 0.04; Al(s) 0.83 1.06 -0.97; Al(s) 2.99 -1.07 -0.56; H(l) -0.52 -1.61 0.85; H(l) 5.44 0.13 0.45; H(l) 4.04 -3.91 0.81"}}, "notes": ["In RPBE the reactant lies above the free molecule at this structure, so barriers and rates from that state mean little there."], "doubts": ["Some of these results are doubtful; see the notes after them."], "notes_on_the_results": {"doubts": ["Cu(P(CH3)3)(Cp)*, with the layer, moves an atom of the slab by about 1.37 Å, so it doesn't simply lie on the face as that was cut.", "The top, with the layer, moves an atom of the slab by about 1.4 Å, so it doesn't simply lie on the face as that was cut."]}, "run_times": ["a search for a fragment's layers with the learned potential PET-MAD (153 atoms): 3,264 s on 16 vCPUs (AMD EPYC).", "anneals by molecular dynamics, and relaxations with a learned potential, and not DFT (140 atoms): 100 s on one shared H100.", "relaxations with a learned potential, and not DFT (140 atoms): 2 s on one shared H100.", "rev-vdW-DF2 relaxation of a slab in our DFT code, 5 runs (140 atoms): 81 to 241 s each on 16 vCPUs (AMD EPYC, Intel Xeon).", "rev-vdW-DF2 single point on a slab in our DFT code, with a search for lower electronic states, 4 runs (140 to 164 atoms): 38 to 389 s each on 16 vCPUs (AMD EPYC, Intel Xeon).", "a search for a fragment's poses with the learned potential PET-MAD (134 atoms): 1,659 s on 16 vCPUs (Intel Xeon).", "a search for a step's saddles with the learned potential PET-MAD, 2 runs (134 to 164 atoms): 1,546 to 2,998 s each on 16 vCPUs (AMD EPYC, Intel Xeon).", "a search for a fragment's poses among spectators with the learned potential PET-MAD (164 atoms): 3,217 s on 16 vCPUs (AMD EPYC).", "rev-vdW-DF2 search for a saddle and its ends in our DFT code, with the learned potential PET-MAD choosing the steps (164 atoms): 1,616 s on 16 vCPUs (AMD EPYC).", "r²SCAN+rVV10 single point on a slab in our DFT code, with a search for lower electronic states, 2 runs (140 to 164 atoms): 172 to 711 s each on 16 vCPUs (AMD EPYC, Intel Xeon).", "optB88-vdW single point on a slab in our DFT code, with a search for lower electronic states, 2 runs (140 to 164 atoms): 75 to 79 s each on 16 vCPUs (AMD EPYC).", "RPBE single point on a slab in our DFT code, with a search for lower electronic states, 2 runs (140 to 164 atoms): 55 to 156 s each on 16 vCPUs (AMD EPYC, Intel Xeon).", "rev-vdW-DF2 force constants of an adsorbate by finite differences in our DFT code, 4 runs (164 atoms): 1,185 to 2,037 s each on 16 vCPUs (Intel Xeon)."]}